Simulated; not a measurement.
{"formula": "Ca3In2As4", "space_group": "Pnnm", "property": "point defect", "of": {"defect": "Li on Ca's site", "site": ["Ca", "2a", 0, 0, 0]}, "method": {"name": "DD-RSH-CAM supercell at one k-point, with the atoms held where r²SCAN+rVV10 left them after a search in PBEsol, and corrected for its size", "program": "VASP 6.6.1, with our DFT code for the band gap and the permittivities, and pydefect 0.10.1 for the correction", "known_error": "Four deep acceptors' levels were 0.4 to 1.2 eV deeper than measured."}, "notes": ["Only the nearest neighbours are listed, so longer bonds may be left out.", "A shallow level's depth isn't the hybrid's own, since the model takes its mass and permittivity from the study in r²SCAN."], "caution": "Some of these results are doubtful; see the notes after them.", "structure": {"cell": {"a": 6.606, "b": 16.095, "c": 4.314}, "sites": [["Ca", "2a", 0, 0, 0], ["Ca", "4g", 0.2779, 0.1954, 0], ["In", "4g", 0.14, 0.4117, 0], ["As", "4g", 0.2289, 0.827, 0], ["As", "4g", 0.2576, 0.5708, 0]], "relaxed_in": "r²SCAN+rVV10", "starting_structure": "a calculated one from the Materials Project"}, "values": {"host_band_gap_eV": 0.95, "stable_charges": [0, -1], "transition_levels": [{"charges": "0/-1", "above_valence_band_eV": 0.01, "below_conduction_band_eV": 0.94, "kind": "shallow acceptor"}]}, "ground_state": {"method": "r²SCAN+rVV10", "program": "our DFT code", "energy_above_hull_meV_per_atom": 0, "magnetic_order": "none"}, "notes_on_the_results": {"notes": ["Charges from +1 to −1 were calculated, in a supercell of 72 atoms whose images lie 10.9 Å apart. There, at one mean-value k-point, away from Γ, VASP relaxed nine defect structures with PBEsol, and then, with r²SCAN+rVV10, the best at each charge that the defect held. A relaxation stops, often at its first step in the second functional, once it is predicted to gain under 4 meV more in the first or 8 meV in the second, and that gain is counted. One that runs out of steps may have up to 50 meV left. The size correction (after Kumagai and Oba) uses a static permittivity of 16 to 24 by axis. Of two sites it is on the one that is lowest at a charge of −1, by 0.07 eV in PBEsol. Its other charges were started only there, and on another site its levels may differ.", "VASP then ran DD-RSH-CAM on three of the defect's structures and on the perfect cell, with the atoms held. Those are the states that were stable in r²SCAN or might become so, and the hybrid hasn't tested any other charge. The valence-band top is the perfect cell's highest level, moved by r²SCAN's step from its k-point to the true top, and the gap of 0.9 eV is DD-RSH-CAM's by our DFT code. DD-RSH-CAM's share of exact exchange falls from 100% at short range to 10% at long range, which is the inverse of the crystal's electronic permittivity, and is half way between at 0.4 Å.", "As the Fermi level rises through the gap, the defect's charge goes from 0 to −1. (0/−1) is shallow: no deeper state of its hole was found, and a hydrogen-like model with a calculated band mass of 0.27 free-electron masses binds it by roughly 0.01 eV. No positive state was found to be stable in the gap (though the crossing (+1/−1) lies only 0.14 eV inside the valence band).", "Counting from the valence-band top, the study from r²SCAN+rVV10's energies, in HSE06's gap of 0.9 eV, has (0/−1) shallow, about 0.01 eV from the valence-band top by a hydrogen-like model.", "At a charge of −1, it has 6 As at 2.81 to 3.31 Å and 4 In at 3.42 to 3.46 Å, where Ca had 6 As at 2.92 to 3.17 Å and 4 In at 3.51 Å.", "The remaining notes are on the crystal's structure and ground state.", "Learned potentials relaxed some other structures of this formula and put them higher, and DFT didn't calculate them, so one may still be lower.", "At its size, the gap in r²SCAN+rVV10 is typically 20 to 40% too narrow, by our tests, and can be under half the real one."]}, "run_times": {"this_property": ["Our DFT code, r²SCAN DFPT permittivity and Born charges with their ground state (18 atoms, 84 k-points, further k-points of its own for the field's response): 2.5 min on 16 vCPUs (AMD EPYC).", "Our DFT code, RPA@r²SCAN dielectric matrix at one q-point with its ground state (18 atoms, 2 k-points, 1,913 empty bands, 150 eV screening cutoff): 2.8 min on 16 vCPUs (Intel Xeon).", "Our DFT code, DD-RSH-CAM single point (18 atoms, 32 k-points): 2.8 min on 32 vCPUs (Intel Xeon).", "Our DFT code, DD-RSH-CAM's screened stand-in single point with band energies (18 atoms, 32 k-points, bands at 1 k-point): 2.5 min on 32 vCPUs (Intel Xeon).", "Our DFT code, r²SCAN single point, 2 runs (18 atoms): 15 s (24 k-points) and 22 s (84 k-points) on 4 vCPUs (AMD EPYC).", "Our DFT code, r²SCAN single point with band energies (18 atoms, 48 k-points, bands at 90 k-points): 24 s on 16 vCPUs (AMD EPYC).", "Our DFT code, r²SCAN single point with band energies (18 atoms, 48 k-points, bands at 4 k-points): 20 s on 4 vCPUs (AMD EPYC).", "Our DFT code, HSE06 single point with band energies (18 atoms, 32 k-points, bands at 1 k-point): 1.9 min on 32 vCPUs (Intel Xeon).", "Our DFT code, r²SCAN single point with band energies (18 atoms, 64 k-points, bands at 4 k-points): 21 s on 4 vCPUs (AMD EPYC).", "Our DFT code, r²SCAN DFPT Γ-point phonons, permittivity and Born charges with their ground state (18 atoms, 84 k-points, further k-points of its own for the field's response): 8.8 min on 16 vCPUs (Intel Xeon).", "pydefect, finite-size charge corrections, 11 runs: 2 to 3 s each on 4 vCPUs, summing to 23 s.", "Its runs, timed or not, include those on the perfect crystal, and the semilocal search for the defect's structures."]}}